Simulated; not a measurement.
{"formula": "LiSrBr3", "space_group": "C2/c", "property": "relaxed structure and formation energy", "method": {"name": "r²SCAN+rVV10", "program": "dft"}, "notes": ["A learned potential took the relaxation's first steps, and DFT finished it. No distortion of lower symmetry was looked for, except any that an order of spins or orbitals brings, so the crystal may be unstable against one.", "The hull is built from a list of measured and predicted phases of these elements, in the same method. Most of those were relaxed by a learned potential and then loosely by DFT, which in a few left the potential's cell as it was.", "A label such as Sr1 counts that element's sites, in the structure's order.", "The formation energy is relative to bcc Li, fcc Sr (ferromagnetic in r²SCAN+rVV10, unlike the real metal; the moments lower that metal by about 8 meV per Sr atom) and solid Br₂.", "The gap of a halide in r²SCAN+rVV10 is typically 25 to 35% too narrow, by our tests."], "values": {"formation_energy_eV_per_atom": -2.108, "energy_above_hull_meV_per_atom": 47, "cohesive_energy_eV_per_atom": 3.71, "band_gap_eV": 4.98, "gap_is_direct": true, "least_direct_gap_eV": 4.98, "density_g_per_cm3": 3.71, "volume_Å3_per_atom": 29.89, "magnetic_order": "none", "dimensions_of_bonding": 3, "is_polar": false, "nearest_neighbours_Å": {"Li–Br": 2.44, "Sr–Br": 2.97}, "neighbours": {"Li": "4 Br at 2.44 to 2.54 Å [LiBr₄, with angles of 99 to 121°]", "Sr1": "6 Br (2 at 2.97, 2 at 3.02 and 2 at 3.10 Å) [SrBr₆ octahedron, angles 79 to 121°]", "Sr2": "8 Br at 3.13 to 3.29 Å", "Br1": "1 Li at 2.51 Å and 3 Sr (1 at 3.02, 1 at 3.10 and 1 at 3.28 Å)", "Br2": "2 Li at 2.53 and 2.54 Å (117° apart) and 2 Sr at 3.21 and 3.29 Å", "Br3": "1 Li at 2.44 Å and 2 Sr at 2.97 and 3.13 Å"}, "lowest_mixture_of_other_formulas": [{"formula": "SrBr2", "space_group": "P4/n", "share_of_atoms": 0.6, "formation_energy_eV_per_atom": -2.424, "structure_is_from": "the Materials Project"}, {"formula": "LiBr", "space_group": "Fm-3m", "share_of_atoms": 0.4, "formation_energy_eV_per_atom": -1.736, "structure_is_from": "the Materials Project"}], "energy_above_that_mixture_meV_per_atom": 41}, "structure": {"cell": {"a": 14.221, "b": 11.396, "c": 7.713, "beta": 106.95}, "sites": [["Li", "8f", 0.2049, 0.0859, 0.2503], ["Sr", "4e", 0, 0.399, 0.25], ["Sr", "4e", 0, 0.8392, 0.25], ["Br", "8f", 0.1118, 0.3906, 0.6476], ["Br", "8f", 0.123, 0.0561, 0.4968], ["Br", "8f", 0.1415, 0.2708, 0.1014]], "relaxed_in": "r²SCAN+rVV10", "before_relaxation": {"source": "a calculated one from the Alexandria database", "space_group": "C2/c", "cell": {"a": 14.543, "b": 11.899, "c": 7.734, "beta": 105.81}, "sites": [["Li", "8f", 0.2041, 0.0902, 0.2576], ["Sr", "4e", 0, 0.4058, 0.25], ["Sr", "4e", 0, 0.8431, 0.25], ["Br", "8f", 0.1132, 0.3925, 0.6453], ["Br", "8f", 0.1258, 0.051, 0.51], ["Br", "8f", 0.1312, 0.264, 0.0993]]}}, "notes_on_the_results": {"notes": ["Through its 4 Br, Li shares edges with 2 Sr, and corners with 2 Li (Li–Br–Li 117°) and 5 Sr. Through its 6 Br, Sr1 shares edges with 5 Sr, and corners with 6 Li. Through its 8 Br, Sr2 shares edges with 4 Li and 5 Sr, and corners with 4 Li.", "The crystal lies 47 meV per atom above another structure of this formula, one from our own calculations in space group Pnma. That structure has a formation energy of −2.155 eV per atom and 26.6 Å³ per atom, and is listed with 20 atoms in its primitive cell. On its own mesh of k-points, that structure's gap is 5.4 eV in r²SCAN+rVV10.", "No moments survive from a start with parallel spins.", "The band gap is direct, at Γ."], "on_the_method": {"known_error": "On compounds with a large volume per atom in our tests, it missed measured formation enthalpies by 0.06 eV per atom and volumes by 1.7% on average. Its competing phases and elements may have used any of our builds. Put on one zero, their energies agreed within 0.13 meV per atom in nine of ten, but about one magnetic run in fifty ended in another state."}}, "run_times": {"relaxation_and_ground_state": ["The learned potential PET-MAD, first guess at the structure, which DFT may not use (20 atoms): 9 s on 4 vCPUs (AMD EPYC).", "r²SCAN+rVV10 single point, 2 runs (20 atoms): 5 s (75 k-points) and 10 s (18 k-points, spin-polarised) on 16 vCPUs.", "r²SCAN+rVV10 relaxation (20 atoms, 18 k-points, 5 steps): 5 s on 16 vCPUs (AMD EPYC).", "r²SCAN+rVV10 single point with band energies, 2 runs (20 atoms, 18 k-points): 3 s (bands at 5 k-points) and 20 s (bands at 68 k-points) on 16 vCPUs.", "Together these used 12 vCPU-minutes."]}}